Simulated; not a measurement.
{"formula": "Sb2Te3", "space_group": "R-3m", "property": "a dopant's or impurity's charge states, levels and formation energy", "of": {"defect": "Ag on Sb's site"}, "series": ["Guests on Sb's site in Sb2Te3 (R-3m)", "Ag on Sb's site in different crystals"], "results": {"r²SCAN+rVV10": {"method": {"name": "r²SCAN+rVV10 supercell at one k-point, searched from several starting structures in PBEsol, corrected for its size, and set against HSE06's band edges, with the energies of the states that are stable or nearly so from a larger supercell of 95 atoms at four k-points", "program": "VASP 6.6.1 for the supercells and the alignment of the band edges, and our DFT code for the host's permittivities, gap in HSE06 and competing phases, with our own scripts for the search, the relaxations and the size correction", "known_error": "As it's run here, against 33 measured levels of 4d and 5d metals on a site (21 in Si or Ge), this method was 0.18 eV off on average, or 14% of the gap (35% at worst), and mostly too high, where guessing mid-gap is 26% off. Any that it didn't find in the gap (5) count as at its edge. That passed our mark. For impurities of all sorts it missed our pass mark in Ge, since it lacked over a fifth of the levels and it often mistook the change from one guest to another: 29 levels were 24% of the gap off on average, and mostly too high. The tests of the method as it's run here weren't blind: the calculation, and our rules for which values count, were refined after results on those cases had been seen, though nothing was fitted to them. Formation energies were checked only for 8 interstitial 3d metals in Si, and were 0.43 eV (16%) from measured ones on average, and mostly too low.", "formation_energies": "They are VASP's, all shifted by under 0.01 eV, which is our DFT code's difference from it on single points at a charge of −2, each with its own elements. That is because VASP's PAW files here are lighter."}, "values": {"host_band_gap_in_HSE06_eV": 0.43, "stable_charges": [0, -1, -2], "further_charges_may_be_stable": true, "transition_levels": [{"charges": "0/-1", "rests_on": "a hydrogen-like model with r²SCAN's band mass", "above_valence_band_eV": 0.0, "below_conduction_band_eV": 0.43, "kind": "shallow acceptor"}, {"charges": "-1/-2", "rests_on": "a hydrogen-like model with r²SCAN's band mass", "above_valence_band_eV": 0.0, "below_conduction_band_eV": 0.43, "kind": "shallow acceptor"}], "formation_energy_with_fermi_level_at_valence_band_top_eV": {"0": 0.14, "-1": 0.14, "-2": 0.15}, "formation_energy_with_fermi_level_in_mid_gap_eV": -0.29, "growth_for_these_energies": {"favours_the_defect": "most", "chemical_potentials_from_elements_at_0_K_eV": {"Ag": -0.12, "Sb": -0.33}, "in_equilibrium_with": ["elemental Te", "solid Ag₂Te from the Materials Project"]}}, "bader_charges": {"method": "Bader's partition of r²SCAN+rVV10's density in our DFT code, on VASP's structures and spins, in units of e. They are usually much smaller than formal charges.", "by_the_cell's_charge": {"−2": {"guest": 0.17, "atom_that_it_replaces": 0.59, "nearest_neighbours": [{"element": "Te", "count": 6, "mean_charge": -0.45, "in_the_perfect_crystal": -0.42}]}}}, "second_code": {"method": "Our DFT code repeated the stable states in r²SCAN+rVV10 as single points on VASP's structures and spins, with its own PAW files and its own energies of the elements. It then searched each for a lower electronic state, with the spin free and the atoms held. The structures, the band edges, any change in a larger supercell and any hydrogen-like estimate are taken from the first calculation, so those aren't checked.", "formation_energy_from_the_elements_in_mid_gap": {"VASP_eV": -0.08, "dft_eV": -0.08}, "search_by_charge": {"−2": "It found no state more than 0.05 eV lower."}}}, "HSE06": {"method": {"name": "HSE06 supercell at one k-point, with the atoms relaxed from where r²SCAN+rVV10 left them after a search in PBEsol, and corrected for its size, with r²SCAN+rVV10's changes of energy in a larger supercell of 95 atoms at four k-points", "program": "Our DFT code, after the semilocal runs in VASP 6.6.1, with our own scripts for the search, the relaxations and the size correction", "known_error": "As it's run here, against 33 measured levels of 4d and 5d metals on a site (21 in Si or Ge), this method was 0.12 eV off on average, or 10% of the gap (32% at worst), and mostly too high, where guessing mid-gap is 26% off. Any that it didn't find in the gap (6) count as at its edge. That passed our mark. For impurities of all sorts it missed our pass mark in Ge, since it lacked over a fifth of the levels and it often mistook the change from one guest to another: 30 levels were 24% of the gap off on average, and mostly too high. The tests of the method as it's run here weren't blind: the calculation, and our rules for which values count, were refined after results on those cases had been seen, though nothing was fitted to them."}, "values": {"host_band_gap_eV": 0.47, "stable_charges": [0, -1, -2], "further_charges_may_be_stable": true, "transition_levels": [{"charges": "0/-1", "rests_on": "a hydrogen-like model with r²SCAN's band mass", "above_valence_band_eV": 0.0, "below_conduction_band_eV": 0.47, "kind": "shallow acceptor"}, {"charges": "-1/-2", "rests_on": "a hydrogen-like model with r²SCAN's band mass", "above_valence_band_eV": 0.0, "below_conduction_band_eV": 0.47, "kind": "shallow acceptor"}]}}, "DD-RSH-CAM": {"method": {"name": "DD-RSH-CAM supercell at one k-point, with the atoms relaxed from where r²SCAN+rVV10 left them after a search in PBEsol, and corrected for its size, with r²SCAN+rVV10's changes of energy in a larger supercell of 95 atoms at four k-points", "program": "Our DFT code, after the semilocal runs in VASP 6.6.1, with our own scripts for the search, the relaxations and the size correction", "known_error": "As it's run here, against 31 measured levels of 4d and 5d metals on a site (21 in Si or Ge), this method was 0.17 eV off on average, or 13% of the gap (32% at worst), and mostly too high, where guessing mid-gap is 25% off. Any that it didn't find in the gap (6) count as at its edge. That passed our mark. It gave no value for 2 more. For impurities of all sorts it missed our pass mark in Ge, since it lacked over a fifth of the levels and it often mistook the change from one guest to another: 30 levels were 23% of the gap off on average, and mostly too high. The tests of the method as it's run here weren't blind: the calculation, and our rules for which values count, were refined after results on those cases had been seen, though nothing was fitted to them."}, "values": {"host_band_gap_eV": 0.28, "stable_charges": [0, -1, -2], "further_charges_may_be_stable": true, "transition_levels": [{"charges": "0/-1", "rests_on": "a hydrogen-like model with r²SCAN's band mass", "above_valence_band_eV": 0.0, "below_conduction_band_eV": 0.28, "kind": "shallow acceptor"}, {"charges": "-1/-2", "rests_on": "a hydrogen-like model with r²SCAN's band mass", "above_valence_band_eV": 0.0, "below_conduction_band_eV": 0.28, "kind": "shallow acceptor"}]}}}, "agreement": "The functionals r²SCAN+rVV10, HSE06 and DD-RSH-CAM agree that this defect can turn negative (an acceptor level), and that it is stable at a charge of 0, −1 and −2. A level counts here however deep it is, and needn't dope the crystal. Further charges may be stable in each. Of the levels that can be compared, (0/−1) differs most: r²SCAN+rVV10, HSE06 and DD-RSH-CAM make it shallow by the same hydrogen-like model, and differ by under 1% of the gap. These results aren't independent: the hybrids start from r²SCAN+rVV10's structures and spins, or from each other's, and try no other charge, and r²SCAN+rVV10 takes HSE06's band edges.", "formation_energy_from_the_elements_in_mid_gap": {"about": "The guest comes from its element at 0 K, and any atom that it replaces returns to its own, so no compound limits their chemical potentials. The Fermi level is in the middle of HSE06's gap, and each method has its own lowest charge there. The elements have r²SCAN's structures and magnetic orders in each method, but for weak moments and moves worth under 0.05 eV, and any change that r²SCAN found in a larger supercell is added in each. Unless it's noted otherwise, the r²SCAN and rev-vdW-DF2 values are VASP's, shifted by our DFT code's difference from it on single points in r²SCAN. The HSE06 value comes from the same code and supercells as its levels, with no dispersion forces. The rev-vdW-DF2 value comes from single points in VASP on r²SCAN's structures and spins, at each charge within 0.5 eV of the lowest in r²SCAN. HSE06's and rev-vdW-DF2's formation energies haven't been checked against measurements.", "r²SCAN+rVV10": {"program": "VASP, shifted towards our DFT code", "charge": -2, "energy_eV": -0.08}, "HSE06": {"program": "our DFT code", "charge": -2, "energy_eV": -0.34, "by_charge_with_fermi_level_at_valence_band_top_eV": {"−2": 0.14}}, "rev-vdW-DF2": {"program": "VASP, shifted towards our DFT code", "charge": -2, "energy_eV": 0.05}, "agreement": {"on_the_sign": "too near zero to tell", "spread_eV": 0.39, "spread_as_percent_of_the_mean_size": 249}}, "explaining_quantities": {"about": "These are for the first supercell, and the charges that came out stable, except those whose energy is only an estimate. Each functional relaxes from the last one's structure, and stops once it's predicted to gain under 8 meV more (16 in r²SCAN, after its first step), so distances may be a few hundredths of an Å off its own minimum, or still the last one's. One k-point can split bonds that should be equal, by as much as 6% for a soft centre in a narrow gap, and so a splitting of that size doesn't show a real distortion. A guest's move off its site may be false too. Orbitals are Kohn–Sham ones at the supercell's one k-point, which misses the band edges, and count from that functional's own valence-band top with no correction for the cell's charge, so they aren't transition levels. The nearest atoms needn't all be bonded.", "host_band_edges_on_r²SCAN+rVV10's_structure_with_the_mean_potentials_aligned": {"r²SCAN+rVV10": {"valence_band_top_eV": 0.0, "conduction_band_bottom_eV": 0.26}, "HSE06": {"valence_band_top_eV": -0.16, "conduction_band_bottom_eV": 0.27}}, "host_static_permittivity_in_r²SCAN_principal_values": [32.1, 232.4, 232.4], "r²SCAN+rVV10": {"moments_and_shares": "within VASP's atomic spheres", "nearest_atoms_of_the_replaced_atom_Å": {"Te": [2.98, 3.01, 3.02, 3.16, 3.17, 3.17]}, "by_charge": {"-2": {"nearest_atoms_Å": {"Te": [2.83, 2.86, 2.86, 3.27, 3.31, 3.33]}, "guest_off_its_site_Å": 0.31, "largest_move_of_a_host_atom_Å": 0.15, "the_cell's_moment_μB": 0, "highest_filled_orbital": {"eV": -0.28, "percent_on_the_guest": 2}, "lowest_empty_orbital": {"eV": 0.41, "percent_on_the_guest": 1}}}}, "HSE06": {"moments_and_shares": "Hirshfeld's and Voronoi's, in our DFT code", "nearest_atoms_of_the_replaced_atom_Å": {"Te": [2.97, 3.0, 3.0, 3.15, 3.16, 3.16]}, "by_charge": {"-2": {"nearest_atoms_Å": {"Te": [2.85, 2.87, 2.87, 3.31, 3.34, 3.37]}, "guest_off_its_site_Å": 0.34, "largest_move_of_a_host_atom_Å": 0.15, "the_cell's_moment_μB": 0, "highest_filled_orbital": {"eV": -0.28, "percent_on_the_guest": 1}, "lowest_empty_orbital": {"eV": 0.69, "percent_on_the_guest": 1}}}}, "DD-RSH-CAM": {"moments_and_shares": "Hirshfeld's and Voronoi's, in our DFT code", "nearest_atoms_of_the_replaced_atom_Å": {"Te": [2.97, 3.0, 3.01, 3.16, 3.17, 3.17]}, "by_charge": {"-2": {"nearest_atoms_Å": {"Te": [2.87, 2.89, 2.89, 3.31, 3.35, 3.38]}, "guest_off_its_site_Å": 0.33, "largest_move_of_a_host_atom_Å": 0.15, "the_cell's_moment_μB": 0, "highest_filled_orbital": {"eV": -0.29, "percent_on_the_guest": 1}, "lowest_empty_orbital": {"eV": 0.51, "percent_on_the_guest": 1}}}}}, "structure": {"host": {"relaxed_in": "r²SCAN+rVV10", "relaxed_by": "our DFT code", "cell": {"a": 4.286, "c": 30.922}, "sites": [["Sb", "6c", 0, 0, 0.3973], ["Te", "3a", 0, 0, 0], ["Te", "6c", 0, 0, 0.2145]], "starting_structure": "a measured one from the Crystallography Open Database"}, "defect_in_r²SCAN+rVV10": {"supercell_vectors_Å": [[10.716, -3.712, 0.0], [-4.286, 2.475, -10.307], [0.0, 14.849, 0.0]], "the_16_nearest_atoms_from_the_guest_by_charge_Å": {"-2": [["Te", 2.16, -1.21, 1.37], ["Te", -0.04, 2.52, 1.34], ["Te", -2.21, -1.21, 1.34], ["Te", -0.01, -2.35, -2.27], ["Te", 2.08, 1.25, -2.25], ["Te", -2.11, 1.26, -2.25], ["Sb", -2.15, -3.62, -0.31], ["Sb", 2.15, -3.64, -0.3], ["Sb", -4.25, 0.0, -0.32], ["Sb", 4.27, 0.01, -0.23], ["Sb", 2.08, 3.74, -0.28], ["Sb", -2.12, 3.74, -0.27], ["Sb", 2.17, -1.16, -4.26], ["Sb", 0.02, 2.52, -4.23], ["Sb", -2.14, -1.18, -4.28], ["Te", 0.0, -2.39, 4.35]]}}}, "notes": {"on all the methods": ["Charges from 0 to −4 were calculated, in a supercell of 50 atoms whose images lie 11.3 Å apart. There, at one mean-value k-point, away from Γ, VASP relaxed 29 defect structures with PBEsol, and then, with r²SCAN+rVV10, the best at each charge that the defect held. A relaxation stops, often at its first step in the second functional, once it is predicted to gain under 4 meV more in the first or 8 meV in the second (16 after its first step), and that gain is counted. One that runs out of steps may have up to 50 meV left. The size correction (after Kumagai and Oba) uses a static permittivity of 32 to over 200 by axis. Across a direct gap of only 0.29 eV that permittivity may be too large, and so the correction too small. It may also be unconverged. Of the structures in PBEsol, 4 began from random distortions, at a charge of −2. Where PBEsol left other forms near the best there, the lowest few were relaxed in r²SCAN+rVV10 too. That stage found no clearly lower state that is counted.", "Only the nearest neighbours are listed, so longer bonds may be left out.", "Every value leaves out spin–orbit coupling, which in r²SCAN+rVV10 narrows the host's gap by 0.16 eV (59%).", "The host was relaxed with its symmetry kept. On a coarser k-mesh that both codes took, VASP's gap with the supercell's PAW files differs from our DFT code's in HSE06 by −0.080 eV (−18.4%), and in DD-RSH-CAM by −0.078 eV (−27.9%). The conduction-band bottom is set by our DFT code's gap, so depths below it from VASP's cells would change by as much against VASP's own.", "DD-RSH-CAM's share of exact exchange comes from the electronic permittivity in r²SCAN, and wasn't made self-consistent. Fitted to the screening in the random-phase approximation on r²SCAN's bands, its inverse range is 1.18 Å⁻¹.", "Spin–orbit coupling closes the host's gap in r²SCAN, or nearly does, and may invert its bands, so that gap's change may understate how far the edges move.", "The search can still miss a lower structure. In 91 settled defects of a random sample, twelve further random starting structures at each charge that they held lowered the least energy at some Fermi level by over 0.1 eV in 11, in r²SCAN's first supercell. The median of those falls was 0.4 eV (17% of the gap), and the largest 1.9 eV. Counting unstable charges too, 27 of 424 states fell by over 0.1 eV. This record's values include no such further random structures.", "To scale any error here, 0.1 eV is 23% of this crystal's gap in HSE06. The tests and other runs of ours that the methods' notes cite mostly used earlier builds of the programs."], "on r²SCAN+rVV10": ["Aligned by the mean electrostatic potential, HSE06's valence-band top lies 0.16 eV below r²SCAN+rVV10's, and its conduction-band bottom 0.02 eV above r²SCAN+rVV10's, whose gap is 0.26 eV with the supercell's settings. Unless it is said below, a deep level stays put while those edges move, so its depth changes by that edge's shift.", "With r²SCAN+rVV10, VASP also relaxed the states that are stable or nearly so in a larger supercell, of 95 atoms whose images lie 14.9 Å apart, and corrected them likewise. That changed their energies by +0.07 eV at −2. In that cell they and the perfect crystal were last relaxed with four k-points in place of one, which by itself changed their energies by up to 0.10 eV. The results include those changes, while the structures are the first cell's. Any other charge takes the change of the nearest one that was repeated. Counting from the valence-band top, the first cell alone gave (0/−1) shallow, under 0.01 eV from the valence-band top by a hydrogen-like model; (−1/−2) shallow, under 0.01 eV from the valence-band top by a hydrogen-like model.", "The level (0/−1) is shallow: no deeper state of its hole was found by a search that began in PBEsol, and a hydrogen-like model with a calculated band mass of 0.13 free-electron masses binds it by under 0.01 eV. The level (−1/−2) is shallow: no deeper state of its hole was found by a search that began in PBEsol, and a hydrogen-like model with a calculated band mass of 0.13 free-electron masses binds it by under 0.01 eV.", "At a charge of −2, it has 6 Te at 2.83 to 3.33 Å, where Sb had 6 Te at 3.00 to 3.17 Å, and lies 0.3 Å off the site.", "Where Ag has a partly filled d or f shell, its levels are less sure, since r²SCAN misplaces such a shell. No run was made at a positive charge, since the search stops where PBEsol shows no level of the defect's own for more holes, so such a state isn't ruled out.", "With the Fermi level less than 0.36 eV below the conduction-band bottom its energy is below zero, so it would form until it had pushed the Fermi level back.", "The chemical potentials rest on energies at 0 K in r²SCAN+rVV10, by our DFT code, of the elements, the host and any competing phases, each relaxed within its symmetry and searched for lower magnetic states in small cells. Those phases were picked from lists of known and predicted crystals by earlier calculations and learned potentials' estimates, so one may have been missed. Unmeasured cells that seem to be only the host with a little of the guest weren't counted."], "on HSE06": ["Our DFT code then relaxed the perfect cell and two of the defect's structures in HSE06, on the same lattice but without dispersion forces. The perfect cell's atoms moved by up to 0.04 Å, which gained 0.04 eV, and the defect's structures were given the same moves beforehand. The valence-band top and the gap of 0.47 eV are HSE06's by our DFT code for the crystal's own cell, whose atoms were relaxed likewise, but on a k-mesh and with its symmetry kept. That widened the gap by 0.04 eV.", "At each structure's end our DFT code searched for a lower electronic state, with the net spin free. The atoms were held in that search, so it can miss a state that is lower only once they have moved. For the states that count it found none more than 0.03 eV lower.", "With r²SCAN+rVV10, VASP also relaxed the states that are stable or nearly so in a larger supercell, of 95 atoms whose images lie 14.9 Å apart, and corrected them likewise. That changed their energies by +0.07 eV at −2. In that cell they and the perfect crystal were last relaxed with four k-points in place of one, which by itself changed their energies by up to 0.10 eV. HSE06 wasn't run in that cell, and its energies at those charges are given the same changes. Any other charge takes the change of the nearest one that was repeated.", "As the Fermi level rises through the gap, the defect's charge goes from 0 to −1, then −2. (0/−1) is shallow: no deeper state of its hole was found, and a hydrogen-like model with a calculated band mass of 0.13 free-electron masses binds it by under 0.01 eV. (−1/−2) is shallow: no deeper state of its hole was found, and a hydrogen-like model with a calculated band mass of 0.13 free-electron masses binds it by under 0.01 eV. No positive state was found to be stable in the gap.", "Counting from the valence-band top, the study from r²SCAN+rVV10's energies, in HSE06's gap of 0.43 eV on r²SCAN's structure, has (0/−1) shallow, under 0.01 eV from the valence-band top by a hydrogen-like model; (−1/−2) shallow, under 0.01 eV from the valence-band top by a hydrogen-like model.", "At a charge of −2, it has 6 Te at 2.85 to 3.37 Å, where Sb had 6 Te at 2.99 to 3.16 Å, and lies 0.3 Å off the site.", "In HSE06 some of the charge is in a band at a charge of −1, so that state is left out.", "The defect's own relaxation in HSE06 gained 0.02 eV at −2.", "Where Ag has a partly filled d or f shell, its levels are less sure, since its starting structures and spins come from semilocal functionals, and a hybrid too can misplace such a shell. No run was made at a positive charge, since the search stops where PBEsol shows no level of the defect's own for more holes, so such a state isn't ruled out.", "These further numbers aren't settled. A state at a charge of −1 isn't counted, since some of the charge is in a band. If it is counted, then by HSE06's own states, at −1 and −2, (−1/−2) lies 0.19 eV inside the valence band. The energy of so spread a hole depends on the cell. At its one k-point, the perfect crystal's highest filled level lies 0.29 eV below the valence-band top, and the hole gains up to 0.08 eV by exchange with itself.", "A shallow level's depth isn't the hybrid's own, since the model takes the mass and permittivity that the study in r²SCAN used."], "on DD-RSH-CAM": ["Our DFT code then relaxed the perfect cell and two of the defect's structures in DD-RSH-CAM, on the same lattice but without dispersion forces. The perfect cell's atoms moved by up to 0.01 Å, which gained 0.00 eV, and the defect's structures were given the same moves beforehand. The valence-band top and the gap of 0.28 eV are DD-RSH-CAM's by our DFT code for the crystal's own cell, whose atoms were relaxed likewise, but on a k-mesh and with its symmetry kept. That hardly changed the gap. DD-RSH-CAM's share of exact exchange falls from 100% at short range to 3% at long range, which is the inverse of the crystal's electronic permittivity, and is half way between at 0.4 Å.", "At each structure's end our DFT code searched for a lower electronic state, with the net spin free. The atoms were held in that search, so it can miss a state that is lower only once they have moved. For the states that count it found none more than 0.03 eV lower.", "With r²SCAN+rVV10, VASP also relaxed the states that are stable or nearly so in a larger supercell, of 95 atoms whose images lie 14.9 Å apart, and corrected them likewise. That changed their energies by +0.07 eV at −2. In that cell they and the perfect crystal were last relaxed with four k-points in place of one, which by itself changed their energies by up to 0.10 eV. DD-RSH-CAM wasn't run in that cell, and its energies at those charges are given the same changes. Any other charge takes the change of the nearest one that was repeated.", "As the Fermi level rises through the gap, the defect's charge goes from 0 to −1, then −2. (0/−1) is shallow: no deeper state of its hole was found, and a hydrogen-like model with a calculated band mass of 0.13 free-electron masses binds it by under 0.01 eV. (−1/−2) is shallow: no deeper state of its hole was found, and a hydrogen-like model with a calculated band mass of 0.13 free-electron masses binds it by under 0.01 eV. No positive state was found to be stable in the gap.", "Counting from the valence-band top, the study from r²SCAN+rVV10's energies, in HSE06's gap of 0.4 eV, has (0/−1) shallow, under 0.01 eV from the valence-band top by a hydrogen-like model; (−1/−2) shallow, under 0.01 eV from the valence-band top by a hydrogen-like model.", "At a charge of −2, it has 6 Te at 2.87 to 3.38 Å, where Sb had 6 Te at 2.99 to 3.17 Å, and lies 0.3 Å off the site.", "In DD-RSH-CAM some of the charge is in a band at a charge of −1, so that state is left out.", "The defect's own relaxation in DD-RSH-CAM gained 0.02 eV at −2.", "Where Ag has a partly filled d or f shell, its levels are less sure, since its starting structures and spins come from semilocal functionals, and a hybrid too can misplace such a shell. No run was made at a positive charge, since the search stops where PBEsol shows no level of the defect's own for more holes, so such a state isn't ruled out.", "These further numbers aren't settled. A state at a charge of −1 isn't counted, since some of the charge is in a band. If it is counted, then by DD-RSH-CAM's own states, at −1 and −2, (−1/−2) lies 0.23 eV inside the valence band. The energy of so spread a hole depends on the cell. At its one k-point, the perfect crystal's highest filled level lies 0.30 eV below the valence-band top, and the hole gains up to 0.05 eV by exchange with itself.", "A shallow level's depth isn't the hybrid's own, since the model takes the mass and permittivity that the study in r²SCAN used."]}, "run_times": ["HSE06 single point, with a search for lower states, in our DFT code (50 atoms): 270 s on 8 vCPUs (AMD EPYC).", "HSE06 relaxation, with a search for lower states, in our DFT code, 3 runs (50 atoms): 477 to 759 s each on 8 vCPUs (AMD EPYC, Intel Xeon).", "HSE06 band edges of the host in our DFT code, 2 runs (5 atoms): 11 to 16 s each on 16 vCPUs (Intel Xeon).", "HSE06 relaxation of the host's own cell in our DFT code (5 atoms): 22 s on 8 vCPUs (Intel Xeon).", "DD-RSH-CAM single point, with a search for lower states, in our DFT code (50 atoms): 375 s on 8 vCPUs (Intel Xeon).", "DD-RSH-CAM relaxation, with a search for lower states, in our DFT code, 3 runs (50 atoms): 236 to 654 s each on 8 vCPUs (AMD EPYC).", "DD-RSH-CAM band edges of the host in our DFT code, 2 runs (5 atoms): 14 to 20 s each on 16 vCPUs (Intel Xeon).", "DD-RSH-CAM relaxation of the host's own cell in our DFT code (5 atoms): 43 s on 8 vCPUs (Intel Xeon).", "HSE06 single point of a reference in our DFT code, 2 runs (1 to 2 atoms): 9 to 79 s each on 8 vCPUs (AMD EPYC, Intel Xeon).", "r²SCAN+rVV10 single point, with a search for lower states, in our DFT code, 2 runs (50 atoms): 60 to 195 s each on 8 vCPUs (AMD EPYC, Intel Xeon).", "r²SCAN+rVV10 single point of a reference in our DFT code, 2 runs (1 to 2 atoms): 4 to 8 s each on 8 vCPUs (AMD EPYC, Intel Xeon)."]}